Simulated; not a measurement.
{"formula": "Cu3Co3Te2O12", "space_group": "I2_13", "property": "Bader charges", "method": {"name": "r²SCAN+U (U = 3 eV on Cu and 2.3 eV on Co), with Bader's analysis of the density", "program": "our DFT code", "known_error": "In our tests on over 100 crystals, our DFT code's and VASP's mean charges of an element differed by 0.01 e in the median, and by about 0.3 e at most, in perchlorates, where our DFT code's match a calculation with all the electrons."}, "notes": ["A Bader charge is not an oxidation state: in a salt it's usually smaller, and in an alloy it also counts how the atoms share the space.", "Our own script averages the atoms' charges, and gives any maximum of the density on a bond between two like atoms of a non-metal or metalloid to those atoms.", "The values leave out spin–orbit coupling.", "The remaining notes are on the crystal's structure and ground state.", "In our tests on ten oxides and oxychlorides of divalent Cu, the gap in r²SCAN with a U missed measured ones by 0.4 eV on average, and was from 1.0 too narrow to 0.4 too wide.", "r²SCAN+U can choose the wrong magnetic order, or give one to a crystal that really has none.", "Where Cu is beyond divalent, the gap and the moments can be false: r²SCAN with a U gave both to LaCuO₃, whose films are paramagnetic metals (Wang et al., arXiv:2504.07369, 2025)."], "structure": {"cell": {"a": 9.59}, "sites": [["Cu", "12b", 0.4697, 0, 0.25], ["Co", "12b", 0.9646, 0, 0.25], ["Te", "8a", 0.254, 0.254, 0.254], ["O", "24c", 0.1078, 0.3759, 0.8265], ["O", "24c", 0.114, 0.1288, 0.3328]], "relaxed_in": "r²SCAN+U (U = 3 eV on Cu and 2.3 eV on Co)", "starting_structure": "a calculated one from the Materials Project"}, "values": {"mean_charges_e": {"Cu": 1.27, "Co": 1.43, "Te": 3.39, "O": -1.24}, "mean_basin_volumes_Å3": {"Cu": 9.8, "Co": 10.1, "Te": 8.8, "O": 11.9}}, "ground_state": {"method": "r²SCAN+U", "program": "our DFT code", "energy_above_hull_meV_per_atom": 4, "magnetic_order": "ferrimagnetic"}, "run_times": {"this_property": ["Our DFT code, r²SCAN+U single point with Bader charges (40 atoms, 128 k-points, spin-polarised): 5.2 min on 16 vCPUs (AMD EPYC)."]}}